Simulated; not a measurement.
{"formula": "Ca4SbAsI2", "space_group": "P2/m", "property": "refractive index and optical absorption", "method": {"name": "r²SCAN+rVV10 by independent particles, moved to HSE06's gap, without excitons, local fields, phonons or spin–orbit coupling", "program": "dft", "known_error": "In our tests on 54 crystals with direct gaps over 1.2 eV, it missed the refractive index measured below the gap by 3% on average, while Abbe numbers were about a quarter too high, and absorption near the edge was often only half the measured."}, "notes": ["If p, d or f levels of Sb and I form a band edge, spin–orbit coupling mixes them, which can brighten a weak or forbidden transition, though not one that parity forbids, and can shrink the spread between polarisations.", "The onsets share the error of HSE06's gap. In our tests on 150 semiconductors to which it gave 1 to 4 eV, HSE06 missed the measured gap by 0.3 eV on average, and was up to about 1 eV too narrow in ionic ones.", "The remaining notes are on the crystal's structure and ground state.", "The gap in r²SCAN+rVV10 is typically 20 to 30% too narrow, by our tests."], "caution": "Some of these results are doubtful; see the notes after them.", "values": {"refractive_index_at_long_wavelengths": 2.46, "electronic_permittivity": 6.07, "refractive_index_at_589_nm": 2.8, "refractive_index_at_589_nm_by_polarisation": {"nearly perpendicular to the ab plane": 2.71, "along b": 2.85, "at 4° from a": 2.85}, "birefringence_at_long_wavelengths": 0.041, "birefringence_at_589_nm": 0.147, "abbe_number": null, "onset_of_direct_absorption_at_1_per_μm_eV": 2.19, "onset_above_band_gap_eV": 0.47, "onset_of_direct_absorption_at_10_per_μm_eV": 2.64, "direct_absorption_at_589_nm_per_μm": 0.86, "efficiency_of_an_ideal_solar_cell_0.5_μm_thick_by_direct_absorption_percent": 19.1}, "structure": {"cell": {"a": 7.773, "b": 4.474, "c": 7.869, "beta": 109.23}, "sites": [["Ca", "2m", 0.2768, 0, 0.801], ["Ca", "2n", 0.2462, 0.5, 0.2032], ["Sb", "1a", 0, 0, 0], ["As", "1e", 0.5, 0.5, 0], ["I", "1f", 0, 0.5, 0.5], ["I", "1g", 0.5, 0, 0.5]], "relaxed_in": "r²SCAN+rVV10", "starting_structure": "a calculated one from the Alexandria database"}, "ground_state": {"method": "r²SCAN+rVV10", "program": "dft", "energy_above_hull_meV_per_atom": 19, "magnetic_order": "none"}, "notes_on_the_results": {"notes": ["Every transition is moved up by 0.35 eV, which makes the least direct gap 1.73 eV, as in HSE06. That is also its band gap, to within 0.02 eV.", "The transition across r²SCAN+rVV10's least direct gap, at Γ, is weak: its Kane energy 2|p|²/m is 0.29 eV, as a mean over polarisations. The first transition at that point whose mean Kane energy is 1 eV or more lies 0.99 eV higher.", "Direct absorption that is under 1 per μm, but can still matter in a thick piece, begins at the least direct gap of 1.73 eV.", "Some polarisation reaches 1 per μm at 1.81 eV, and at 2.34 eV all of them do, a spread of 0.54 eV. The first polarisation lies along b and the last along c, 90° apart.", "Up to 9 eV, the mean ε₂, smoothed by 0.1 eV, has peaks of 8.3 at 4.1 eV, 7.0 at 5.9 eV and 6.0 at 7.0 eV.", "Light of 589 nm lies above the direct gap, so the index there is the real part of a complex one, which we haven't tested and which can change fast with the wavelength. The mean index rises by 0.3182 from 656 to 486 nm, for an Abbe number of 5.7, which doesn't count, since the crystal absorbs at or near those wavelengths.", "Sunlight (AM1.5G) offers 22.0 mA/cm² above the band gap of 1.72 eV, of which a film 500 nm thick on a mirror, with no reflection at its front, absorbs 14.8. With only the radiative loss of a perfect absorber with that gap, a film's efficiency would be 19.1%.", "Spin–orbit coupling, which is left out, narrows the least direct gap by 0.09 eV, and may move the onsets by as much."]}, "run_times": {"this_property": ["HSE06 single point with band energies (8 atoms, 54 k-points, bands at 5 k-points): 33 s on 16 vCPUs (Intel Xeon).", "r²SCAN+rVV10 single point with independent-particle optics (8 atoms, 60 k-points, 30-point k-mesh for the optics, 118 bands, k·p interpolation between the k-points): 89 s on 4 vCPUs (Intel Xeon).", "r²SCAN+rVV10 single point with independent-particle optics (8 atoms, 60 k-points, 1 k-point for the optics, 34 empty bands): 35 s on 4 vCPUs (Intel Xeon).", "Together these used 17 vCPU-minutes."]}}